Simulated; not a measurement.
{"formula": "Hg3ZnS4", "space_group": "P-43m", "property": "point defect", "of": {"defect": "Zn on Hg's site"}, "method": {"name": "DD-RSH-CAM supercell at one k-point, with the atoms held where r²SCAN+rVV10 left them after a search in PBEsol, and corrected for its size", "program": "VASP 6.6.1, with our DFT code for the band gap and the permittivities, and pydefect 0.10.1 for the correction", "known_error": "This sort of defect wasn't checked systematically, but donors' levels deeper than 0.1 eV were 0.4 eV from measured ones on average, and anion vacancies' 0.2 eV."}, "notes": ["Those differ slightly, which adds to the error of any difference between the runs, and can by itself fail a check.", "Charges from +2 to −2 were calculated, in a supercell of 48 atoms whose images lie 10.0 Å apart. There, at one mean-value k-point, away from Γ, VASP relaxed 17 defect structures with PBEsol, and then, with r²SCAN+rVV10, the best at each charge that the defect held. A relaxation stops, often at its first step in the second functional, once it is predicted to gain under 4 meV more in the first or 8 meV in the second, and that gain is counted. One that runs out of steps may have up to 50 meV left. The size correction (after Kumagai and Oba) uses a static permittivity of 18.5, from our DFT code's perturbation theory with r²SCAN. That functional gives this crystal a direct gap of only 0.44 eV, so the permittivity is a rough one, from a coarse k-mesh that avoids the points of high symmetry.", "An electron that might trap itself beside it wasn't sought. Only the nearest neighbours are listed, so longer bonds may be left out."], "caution": "The crystal's structure or ground state is in some doubt; see the notes after the results.", "structure": {"cell": {"a": 5.757}, "sites": [["Hg", "3c", 0, 0.5, 0.5], ["Zn", "1a", 0, 0, 0], ["S", "4e", 0.2343, 0.2343, 0.2343]], "relaxed_in": "r²SCAN+rVV10", "starting_structure": "a calculated one from the Alexandria database"}, "values": {"host_band_gap_eV": 1.28, "stable_charges": [0], "transition_levels": []}, "ground_state": {"method": "r²SCAN+rVV10", "program": "our DFT code", "energy_above_hull_meV_per_atom": 42, "magnetic_order": "none"}, "notes_on_the_results": {"notes": ["VASP then ran DD-RSH-CAM on two of the defect's structures and on the perfect cell, with the atoms held. Those are the states that were stable in r²SCAN or might become so, and the hybrid hasn't tested any other charge. The valence-band top is the perfect cell's highest level, moved by r²SCAN's step from its k-point to the true top, and the gap of 1.3 eV is DD-RSH-CAM's by our DFT code. These values leave out spin–orbit coupling, which narrows the ground state's gap by 0.04 eV. DD-RSH-CAM's share of exact exchange falls from 100% at short range to 12% at long range, which is the inverse of the crystal's electronic permittivity, and is half way between at 0.4 Å.", "The defect is neutral at every Fermi level, with no level found in the gap. No positive state was found to be stable in the gap (though the crossing (+2/0) lies only 0.06 eV inside the valence band). No negative state was found to be stable in the gap.", "Counting from the valence-band top, the study from r²SCAN+rVV10's energies, in HSE06's gap of 1.0 eV, has no level in the gap.", "At a charge of 0, it has 4 S at 2.36 Å, where Hg had 4 S at 2.55 Å.", "The remaining notes are on the crystal's structure and ground state.", "In r²SCAN+rVV10, a gap as narrow as this crystal's is often half the real one, or less."]}, "run_times": {"this_property": ["Our DFT code, r²SCAN DFPT permittivity and Born charges with their ground state (8 atoms, 256 k-points, further k-points of its own for the field's response): 1.7 min on 4 vCPUs (AMD EPYC 7R13).", "Our DFT code, RPA@r²SCAN dielectric matrix at one q-point with its ground state (8 atoms, 4 k-points, 796 empty bands, 150 eV screening cutoff): 12 s on 16 vCPUs (AMD EPYC).", "Our DFT code, DD-RSH-CAM single point (8 atoms, 5×5×5 k-mesh): 31 s on 16 vCPUs (AMD EPYC).", "Our DFT code, DD-RSH-CAM's screened stand-in single point with band energies (8 atoms, 5×5×5 k-mesh, bands at 2 k-points): 64 s on 16 vCPUs (AMD EPYC).", "Our DFT code, r²SCAN single point, 2 runs (8 atoms): 4 s (54 k-points) and 6 s (256 k-points) on 4 vCPUs (AMD EPYC).", "Our DFT code, r²SCAN single point with band energies, 3 runs (8 atoms): from 5 s (128 k-points, bands at 2 k-points) to 12 s (128 k-points, bands at 48 k-points) on 4 vCPUs (AMD EPYC), summing to 25 s.", "Our DFT code, HSE06 single point with band energies (8 atoms, 5×5×5 k-mesh, bands at 2 k-points): 45 s on 16 vCPUs (AMD EPYC).", "Our DFT code, r²SCAN DFPT permittivity and Born charges with their ground state (8 atoms, 54 k-points): 1.7 min on 4 vCPUs (AMD EPYC).", "Our DFT code, r²SCAN DFPT Γ-point phonons with their ground state (8 atoms, 54 k-points): 9.4 min on 4 vCPUs (AMD EPYC).", "pydefect, finite-size charge corrections, 17 runs: 2 to 3 s each on 4 vCPUs, summing to 40 s.", "Its runs, timed or not, include those on the perfect crystal, and the semilocal search for the defect's structures."]}}